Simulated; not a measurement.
{"property": "binding of a point defect to a dislocation", "host": "InP", "host_structure": "zinc-blende", "dislocation": "30° Shockley partial", "burgers_vector": "1/6⟨112⟩, 2.41 Å long", "line": "⟨110⟩", "glide_plane": "{111}", "core": "P core", "form": "glide set, with its core atoms paired along the line", "defect": "Sb in place of P", "series": ["Substitutes for P, and its vacancy, at the 30° Shockley partial (P core) in InP, by defect", "Sb in place of P at the dislocations of InP, by dislocation"], "definition": "The defect's energy in the perfect crystal less that at its best place found at the core, each over the same cell without it, so that a positive value means attraction. The defect is defined by the atoms added and removed, and may take any shape. The main value has the Fermi level at the middle of each method's own gap, and on each side the charge that HSE06 makes stable there, among those found. The cores' own bands keep their filling.", "cell": "A periodic cell of 576 atoms, 16.7 Å long along the line, has two straight dislocations of opposite sign, joined by a ribbon of intrinsic stacking fault. Each lies 20 Å from the nearest other, and the cell was strained to cancel its mean stress, except along the line. The two cores are chemically unlike, and can carry opposite charges, which shifts each one's electrostatic potential. One dislocation takes the defect.", "method": "Plane-wave PAW DFT in our DFT code, at 0 K, with no vibrations or spin–orbit coupling. Every run has a cutoff of 330 eV (the middle of its fade, and below the program's default for many elements) and Gaussian smearing of 0.01 eV. r²SCAN relaxed the structures, at its own lattice. The values in HSE06 and a dielectric-dependent r²SCAN hybrid (10.3% exact exchange, which is 1/ε∞ in r²SCAN) are single points on those. Each supercell's energy follows our DFT code's search for lower electronic states, magnetic ones included. The reference is a perfect supercell of 576 atoms with the same length along the line. Forces are under 0.02 eV/Å, at the k-point (¼, ¼, ¼). Charged cells have Kumagai and Oba's correction, with r²SCAN's static permittivity (a mean of 12.7), and the two cells are aligned by the potential at the atoms farthest from the cores. A charge counts only where our own test finds its carriers bound to the defect, and not spread through the cell or along a core. A carrier that only a hybrid's own relaxation would trap is missed.", "search": "At the core the learned potential PET-MAD made 64 relaxations, from unlike sites and from random leaps. At each charge of the main search another learned potential relaxed 44 starts. DFT relaxed 16 structures: the lowest of those and some sites picked for their strain or bonding, and at other charges its own lowest and some with a bond opened. The perfect crystal was searched likewise, with 3 in DFT.", "known_errors": "This kind of calculation missed its small check against measurements. In Si, r²SCAN binds neutral O 44% and neutral B 90% more strongly than measured, and neutral Au 53% more weakly, though measurements average over sites. A weaker check of sites, mostly against images of nitride alloys, passed with 9 of 10: in eight cases in GaN, AlN and diamond (four from one experiment) r²SCAN puts the solute on the observed side of the core, as its size alone would, and in GaN it picks the dislocation that gathers more Al, but not the one that gathers more Mg. Binding energies in other hosts, and the charge levels, are unchecked. In 15 repeats, a cell with 1.8 times the atoms changed r²SCAN's binding by 0.025 eV (3%) on average, and by up to 0.08 eV (20%) for a charged dopant in GaAs. In 5, a longer line changed it by 0.016 eV (1%) on average. In 29 random cases, two searches from different seeds, one twice as wide and neither with exchanges of atoms, gave main values within 0.05 eV in 25. For a vacancy and an interstitial in SiC they differed by 0.6 and 0.7 eV (19 and 66%). In 6 cases the energy at some charge differed by over 0.1 eV, so the other charges and the levels are less sure. On 67 bindings in 14 semiconductors, r²SCAN in VASP differed by 0.024 eV (2%) on average, and at most by 0.18 eV (43%), for Cu in InP. That leaves out five in which VASP ended in another spin state, and those in which it gave no value. In 58 tests of r²SCAN, PBEsol and RPBE on small cells, these settings gave forces within 0.5% of those at 600 eV with the default cores.", "charge": {"at_the_core": 0, "in_the_perfect_crystal": 0}, "binding_energy_eV": {"r²SCAN": 0.27, "HSE06": 0.27, "dielectric-dependent r²SCAN hybrid": 0.28}, "agreement": "All find attraction. They span 0.01 eV, or 4% of their mean size.", "by_charge": {"+2": {"r²SCAN at the core": "changes the other dislocation's bonds, probably by passing carriers to it", "r²SCAN in the perfect crystal": "leaves holes in a band"}, "0": {"r²SCAN at the core": "4 In at 2.78–2.80 Å, 0.0 μB", "r²SCAN in the perfect crystal": "4 In at 2.75 Å, 0.0 μB", "binding_eV": {"r²SCAN": 0.27, "HSE06": 0.27}}, "−2": {"r²SCAN at the core": "4 In at 2.78–2.80 Å, 0.0 μB, but not stable while the clean core is neutral, so the core itself may hold these carriers", "r²SCAN in the perfect crystal": "leaves electrons in a band"}}, "charge_levels": {"about": "Transitions between the charges that count, in eV above the perfect crystal's valence edge, so with no shallow, hydrogen-like ones. HSE06 has only the charges that r²SCAN makes stable in or near its gap, at the core or in the crystal. The core's are given only within the window in which the clean core stays neutral, as judged by the clean array's bands and by opening a bond to trap two carriers.", "r²SCAN": {"crystal's_gap": 1.03, "in_the_perfect_crystal": "none found", "window": [0.49, 0.99], "at_the_core": "none found", "binding_eV_with_the_Fermi_level_at_the_window's_ends": [0.27, 0.3]}, "HSE06": {"crystal's_gap": 1.36, "in_the_perfect_crystal": "none found", "window": [0.55, 1.29], "at_the_core": "none found", "binding_eV_with_the_Fermi_level_at_the_window's_ends": [0.27, 0.31]}}, "by_place": {"about": "r²SCAN's binding at each unlike place that it relaxed, with the charge 0 there and in the perfect crystal. It leaves out 2 where the defect didn't hold that charge or the other dislocation changed, which may be lower.", "columns": ["x from the core's middle (Å)", "y", "the clean site's volume (% over the crystal's)", "nearest atoms", "binding (eV)"], "rows": [[-2.0, 3.0, 5.9, "4 In at 2.78–2.80 Å", 0.27], [-3.4, -0.4, 5.1, "4 In at 2.78–2.81 Å", 0.26], [1.6, 3.0, 4.6, "4 In at 2.74–2.83 Å", 0.23], [-0.2, -0.5, -3.5, "1 P + 3 In at 2.56–2.84 Å", 0.22], [10.1, 9.9, 0.0, "4 In at 2.75 Å", 0.0, "between the dislocations"], [1.1, -4.0, -5.0, "4 In at 2.71–2.74 Å", -0.3]]}, "structures_in_r²SCAN": {"about": "Of the main states. Atoms are given in Å from the guest, with z along the line, and at the core y normal to {111}. The crystal's nearest neighbours are 2.56 Å apart. A Löwdin charge depends on its basis, and suits only a comparison of the two places.", "clean_core": {"period_ang": 8.35, "in_8.35_ang_of_line": {"rings_of_3_4_5_or_7_atoms": {"5": 3}, "atoms_without_their_four_usual_neighbours": {"P bonded to 3 In and 1 P": 2}}, "shortest_and_longest_bonds_ang": {"In–P": [2.51, 2.68], "P–P": [2.24, 2.24]}, "least_and_greatest_bond_angle_deg": [89, 127]}, "at_the_core": {"ang_from_the_core's_middle": 3.6, "side": "away from the extra half-plane (stretched)", "clean_site's_Voronoi_volume_percent_over_the_crystal's": 5.9, "clean_site's_neighbours": {"In": 4}, "electron's_potential_energy_at_the_clean_site_over_the_far_atoms'_eV": -0.2, "nearest_atoms": "4 In at 2.78–2.80 Å", "ang_off_its_site": 0.05, "host_atoms_that_moved_over_0.3_bonds": 0, "Lowdin_charge_e": -0.04, "moment_added_to_the_cell_muB": 0.0, "atoms": ["Sb 0.00 0.00 0.00", "In -0.38 -2.68 -0.64", "In -1.38 0.96 2.22", "In -1.39 0.96 -2.23", "In 2.63 0.87 0.40", "P -1.46 -3.42 1.60", "P 3.77 0.00 -1.69", "P -0.08 0.04 -4.22", "P -1.27 3.50 -2.01", "P 2.45 3.43 0.34", "P -0.09 0.03 4.23", "P -3.78 0.05 2.05", "P -1.26 3.51 2.21", "P -3.81 0.08 -2.18", "P 1.82 -3.61 -1.80", "P 3.74 -0.02 2.59", "In 2.39 0.82 -3.80", "In -0.50 -2.48 3.81"]}, "in_the_perfect_crystal": {"nearest_atoms": "4 In at 2.75 Å", "ang_off_its_site": 0.0, "host_atoms_that_moved_over_0.3_bonds": 0, "Lowdin_charge_e": -0.02, "moment_added_to_the_cell_muB": 0.0, "relaxation_volume_from_the_cell's_pressure_ang3": 16.2, "atoms": ["Sb 0.00 0.00 0.00", "In -1.30 0.92 2.24", "In -1.30 0.92 -2.24", "In 0.00 -2.75 0.00", "In 2.60 0.92 0.00", "P 0.00 0.00 4.23", "P 0.00 0.00 -4.23", "P 3.67 0.00 2.12", "P 3.67 0.00 -2.12", "P 1.22 -3.46 2.12", "P 1.22 -3.46 -2.12", "P 2.44 3.46 0.00", "P -2.45 -3.46 0.00", "P -1.23 3.46 2.12", "P -1.23 3.46 -2.12", "P -3.68 0.00 -2.12", "P -3.68 0.00 2.12"]}}, "run_times": ["r²SCAN relaxation of the host alone in the dipole's cell, with a search for lower electronic states, in our DFT code (576 atoms): 53 s on one H100.", "a search of a defect's sites and shapes, with the learned potential PET-MAD, 2 runs (576 atoms): 169 to 283 s each on 16 vCPUs (AMD EPYC).", "r²SCAN relaxation of the defect in the dipole's cell, with a search for lower electronic states, in our DFT code, 16 runs (576 atoms): 49 to 428 s each on one H100.", "relaxations with a learned potential, and not DFT, 6 runs (576 atoms): 2 to 8 s each on one shared H100.", "r²SCAN relaxation of the host after the guest has left, in the dipole's cell, with a search for lower electronic states, in our DFT code (576 atoms): 80 s on one H100.", "HSE06 single point of the defect in the dipole's cell, with a search for lower electronic states, in our DFT code, 2 runs (576 atoms): 125 to 129 s each on one H100.", "HSE06 single point of the host alone in the dipole's cell, with a search for lower electronic states, in our DFT code (576 atoms): 116 s on one H100.", "r²SCAN relaxation of carriers that the clean core traps, in the dipole's cell, with a search for lower electronic states, in our DFT code, 2 runs (576 atoms): 64 to 370 s each on one H200.", "HSE06 single point of carriers that the clean core traps, in the dipole's cell, with a search for lower electronic states, in our DFT code (576 atoms): 123 s on one H100.", "dielectric-dependent r²SCAN hybrid single point of the defect in the dipole's cell, with a search for lower electronic states, in our DFT code (576 atoms): 164 s on one H100.", "dielectric-dependent r²SCAN hybrid single point of the host alone in the dipole's cell, with a search for lower electronic states, in our DFT code (576 atoms): 146 s on one H200.", "r²SCAN relaxation of the host alone in the perfect supercell, with a search for lower electronic states, in our DFT code (576 atoms): 46 s on one H100.", "r²SCAN relaxation of the defect in the perfect supercell, with a search for lower electronic states, in our DFT code, 3 runs (576 atoms): 48 to 70 s each on one H100.", "HSE06 single point of the defect in the perfect supercell, with a search for lower electronic states, in our DFT code (576 atoms): 122 s on one H100.", "HSE06 single point of the host alone in the perfect supercell, with a search for lower electronic states, in our DFT code (576 atoms): 111 s on one H200.", "dielectric-dependent r²SCAN hybrid single point of the defect in the perfect supercell, with a search for lower electronic states, in our DFT code (576 atoms): 166 s on one H100.", "dielectric-dependent r²SCAN hybrid single point of the host alone in the perfect supercell, with a search for lower electronic states, in our DFT code (576 atoms): 148 s on one H200."]}